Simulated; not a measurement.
{"material": "amorphous Hf₅₀Ta₅₀ oxide", "nominal_atomic_percent": {"Hf": 15.38, "O": 69.23, "Ta": 15.38}, "how_its_cells_were_made": "The learned potential PET-MAD-S 1.6 cooled 6 melts of about 104 atoms (starting temperature 4500 K) at 98 to 99 K/ps, with its pressure corrected to DFT's, to 45% of their starting temperature, and then to 300 K in a few ps. VASP, in r²SCAN+rVV10 without spin, then relaxed each glass's atoms and volume at 0 K. Springs kept the hot anions from pairing. So fast a quench leaves more disorder than a real glass has, and the composition may really crystallise or unmix.", "cells": 6, "density": {"method": "The volume that VASP's r²SCAN+rVV10 gave after the learned potential's quench.", "known_error": "It was 4% from the measured density (root mean square) in 45 oxide glasses and dense films.", "g_per_cm3": 8.71}, "thermal_conductivity": {"method": "Calculated by the harmonic theory of Allen and Feldman, in r²SCAN+rVV10 without spin, by our plane-wave PAW DFT code. That relaxed each cell's atoms again at its volume, to 0.003 eV/Å, and found its force constants by perturbation theory, at 500 eV and Γ. They were interpolated to 4×4×4 wavevectors, with the long-ranged forces of the Born charges. A mode's diffusivity sums its couplings to the others by the heat flux, and we gave that sum's delta function a Gaussian's standard deviation of 1.1 meV, which is four spacings of the lower half of the modes. The modes have Bose–Einstein statistics, and the structure is frozen at every temperature. Anharmonicity, the long free paths of sound waves, any electrons' heat and a film's interfaces are left out.", "known_error": "It usually reads low, and it failed its check on films. For about 55 bulk oxide glasses at room temperature, it gave a median 0.8 of the measured value, and 0.65 to 1.1 for eight in ten. About a quarter of those were measured as diffusivities, which we multiplied by our own heat capacities. For 19 oxide and nitride films the median was 0.8 too, but that range was 0.5 to 1.6, and it predicted the changes between one laboratory's films no better than assuming none. In–Zn and In–Ga–Zn oxides read 0.45 to 0.75, and no oxide of Hf or Zr could be checked. Other temperatures are nearly unchecked, and the cold values can be much lower still, as Si₃N₄'s was at 100 K.", "numerical_tests": "In tests on three to fourteen oxide cells each, other k-points, a higher cutoff or HSE06 moved the value at 300 K by under 2%. Twice the atoms moved Al₂O₃'s by 2%, and SiO₂'s by −1 ± 8%. VASP's force constants, with our own sum, agreed within 3% in two cells.", "cautions": ["Some of these results are doubtful; see the notes after them."], "at_300_k_w_per_m_k": 0.779, "its_standard_error_over_the_cells": 0.02, "by_cell_at_300_k_w_per_m_k": {"1": 0.757, "2": 0.838, "3": 0.798, "4": 0.788, "5": 0.792, "6": 0.702}, "thermal_diffusivity_at_300_k_mm2_per_s": 0.32, "by_temperature_w_per_m_k": {"100 K": 0.384, "150 K": 0.526, "200 K": 0.636, "250 K": 0.718, "300 K": 0.779, "400 K": 0.858, "500 K": 0.903, "600 K": 0.931}, "notes_on_the_results": {"cautions": ["In cell 1, some interpolated modes away from Γ are imaginary, and are left out."]}}, "minimum_thermal_conductivity": {"method": "Cahill and Pohl's formula, for comparison, with the speeds of sound from Voigt's averages of VASP's r²SCAN+rVV10 elastic constants. For those a learned potential proposed how the ions follow a strain.", "known_error": "For about 75 oxides and nitrides, the value at 300 K was a median 1.0 times the measured one, and 0.7 to 1.6 for eight in ten. Such cells' Young's moduli average about a fifth under the measured ones, so the speeds are probably a tenth low.", "longitudinal_and_transverse_speeds_km_per_s": [4.57, 2.37], "at_300_k_w_per_m_k": 0.87, "at_high_temperature_w_per_m_k": 0.95}, "thermodynamics": {"method": "Our harmonic sums over the same r²SCAN+rVV10 modes of our DFT code, at constant volume.", "known_error": "They weren't checked against measurements. They leave out anharmonicity, expansion, the glass transition and the configurational entropy.", "heat_capacity_j_per_g_k": {"100 K": 0.119, "150 K": 0.176, "200 K": 0.22, "250 K": 0.254, "300 K": 0.279, "400 K": 0.313, "500 K": 0.332, "600 K": 0.344}, "vibrational_entropy_at_300_k_j_per_k_and_mole_of_atoms": 20.1, "zero_point_energy_mev_per_atom": 70.4}, "vibrations": {"method": "Our sums over the same harmonic r²SCAN+rVV10 modes and Allen–Feldman diffusivities of our DFT code, with the cells pooled. A participation ratio is 1 where all atoms share a mode's energy equally.", "known_error": "They weren't checked against measurements. In four cells of various glasses, VASP's wavenumbers agreed within about 5 cm⁻¹ (root mean square). So small a cell describes the lowest band poorly, and overstates a localised mode's participation ratio.", "columns": ["per cent of the modes", "their mean diffusivity in mm²/s", "per cent of the conductivity at 300 K", "their mean participation ratio at Γ", "per cent of the infrared intensity at Γ, by the Born charges of every cell"], "by_wavenumber_per_cm": {"0 to 100": [10.3, 0.508, 21.8, 0.23, 0.8], "100 to 200": [18.7, 0.336, 25.3, 0.3, 4.5], "200 to 300": [15.0, 0.256, 14.4, 0.36, 15.0], "300 to 400": [13.5, 0.293, 13.2, 0.34, 21.3], "400 to 500": [12.6, 0.272, 9.9, 0.31, 16.7], "500 to 600": [10.3, 0.255, 6.4, 0.25, 15.9], "600 to 700": [8.2, 0.3, 4.9, 0.24, 13.5], "700 to 800": [5.4, 0.324, 2.8, 0.23, 6.8], "800 to 900": [4.0, 0.211, 1.1, 0.14, 3.4], "900 to 1000": [2.0, 0.127, 0.2, 0.07, 2.1], "1000 to 1100": [0.1, 0.036, 0.0, 0.03, 0.1]}}, "dielectric_response": {"method": "Perturbation theory in r²SCAN+rVV10 by our DFT code, on a shifted 2×2×2 mesh, with the ions' part from the harmonic modes at Γ. One soft mode can dominate that part in a cell, so these are medians over every cell.", "known_error": "These weren't themselves checked against measurements. In 356 oxide cells both constants were a median 2% above those of a method in VASP, whose static constant erred by about 25% against measured oxides. That one was 1.6 to 1.8 times too high for five of nine films with much La or Zr, and only 0.4 to 0.6 of the four highest measured constants, those of Nb₂O₅, SrTa₂O₆, LaLuO₃ and a bismuth borate.", "electronic_dielectric_constant": 4.47, "static_dielectric_constant": 19.9, "mean_born_charges_e": {"Hf": 5.18, "O": -2.48, "Ta": 6.01}}, "run_times": ["r²SCAN+rVV10 relaxation, perturbation theory with a field and Allen–Feldman sums in our DFT code, 6 runs (104 atoms): 526 to 996 s each on 16 vCPUs (AMD EPYC)."]}